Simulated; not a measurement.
{"subject": "A step of wet etching: the Ge–Te bond of GeH₂(OH)–TeGeH₃, attacked in water by HF, with 3 further water molecules", "context": "The cluster is a free molecule that stands for one site of GeTe, with no lattice to hold it. The etchant is met in dilute HF. Clusters and etchants are crossed systematically, so this needn't be a workable etch, and one step's rate isn't a film's etch rate.", "cluster_smiles": "[OH][GeH2:1][Te:2][GeH3]", "etchant_smiles": "[FH:3]", "numbered_atoms": "1 is the centre, 2 leaves it, and 3 or an atom like it attacks. Protons on N, O, S and halogens are free to move, so the names are of the starting forms.", "total_charge": 0, "method": {"search": "A learned potential (OrbMol-v2), with a correction for the solvent that we fitted to DFT, searched at random for the complexes, intermediates and saddles, with protons passing directly or by way of the other molecules. It kept only paths on which the named etchant breaks the named bond, though a water may bind the centre too, and which leave the cluster's other bonds whole. So an attack by another of the molecules, on another bond or on a capping group may be faster. Most of that search ran on a quicker network that we taught to copy the potential, which then refined the lowest. All structures are closed shells, so no path by way of radicals, or of the solid's own electrons and holes, was searched.", "structures_and_vibrations": "B3LYP-D4 in PySCF, in a C-PCM continuum of water with SMD's radii (but at least 2 Å for metals), then converged the lowest candidates, followed each saddle downhill to both its ends by relaxations in short steps, and gave the vibrations, by differences of its forces. Its basis is def2-SVP on H to F, and def2-TZVP on heavier atoms without the main groups' f functions, with diffuse functions on N, chalcogens and halogens. Every structure, vibration and energy here is from DFT or beyond. ", "energies": "Final energies are single points by PySCF, in the def2-TZVPD basis with density fitting, in SMD's continuum of water at 25 °C, with SMD18's radii for Br and I and at least 2 Å for each metal. Elements past Kr have def2's scalar-relativistic core potentials, and there is no other relativity, no spin–orbit coupling and no counterpoise correction. The second continuum is C-PCM, with 1.2 times the van der Waals radii (1.32 Å for H, and at least 2.4 Å for metals) and no surface tensions. The values in a vacuum are on the same structures. There most ions with two or more negative charges don't bind their last electrons, which only the basis holds in. CCSD(T) is a composite estimate of its basis limit in a vacuum, with ωB97M-V's solvation energy added: Hartree–Fock in quadruple zeta, MP2's correlation extrapolated from triple and quadruple zeta (both by PySCF), and Psi4's DLPNO-CCSD(T) less its local MP2 in triple zeta, with its normal cut-offs, but for a tight one on pairs and looser ones on triples. The bases are jun-cc-pV(n+d)Z for H, B to F and Al to Cl, cc-pwCVnZ for the d block, and aug-cc-pwCVnZ less its highest diffuse shell for the heavier p block, with core potentials from Cu on. The d block's outer cores and the heavier p block's d shells are correlated, and other cores are frozen. On 14 small reactions of ours, the local approximation was 0.014 eV (0.6% of their mean size) from canonical CCSD(T) on average, and at most 0.04 eV (3%), and bound every complex a little too weakly.", "charges_and_bond_orders": "Charges, Wiberg's bond orders (both in intrinsic atomic orbitals) and frontier levels are ωB97M-V's in SMD. Atoms are numbered by their lines in that point's own structure, and angles are in degrees.", "free_energies": "A free energy adds to each method's energy the zero-point and thermal terms of a rigid rotor and harmonic oscillator, with Grimme's free-rotor entropy for soft modes, at 1 mol/L. Each state is the lowest arrangement that was found for it, with no symmetry number or entropy of conformers, so values are for one bond. Changes of conformer and of hydrogen bonds, the moves of protons away from an intermediate's centre or within the reactants' and products' complexes, and a metal's uptake of water are all taken to be fast.", "barriers_and_rates": "The barrier is the largest rise in free energy along the path, from the separate reactants, their complex, or any intermediate that is reached before that rise's top. B3LYP-D4, with estimated thermal terms, judges which minima off the path are so reached. But where such a minimum seemed deep enough to raise the barrier, and its way in lay within about 30 kJ/mol of that top, ωB97M-V at 25 °C settles it for all methods. Every method's barrier is along the path that is lowest by ωB97M-V, which needn't be its own lowest. Rates are Eyring's, with no tunnelling or recrossing. The continuum is that of pure water at 25 °C at every temperature, which is a rough stand-in for a hot or concentrated bath, and its own entropy is counted in the energy. Bringing molecules together costs a gas's entropy here, so a barrier from the separate reactants probably grows too fast with temperature, by roughly 15 kJ/mol in 100 K, and these rates give no reliable activation energy."}, "known_errors": "These calculations missed their check against measurements, in every method. On 31 measured rates of molecules in water, ωB97M-V's barriers are 13 kJ/mol (17%) off on average, which is over a hundredfold in rate. It orders 49 of 53 clearly different pairs of molecules' rates rightly, but its differences are about as far off as the measured ones are large. Against 19 etch rates of Si, Ge and their compounds, each taken as one site's barrier, it's 27 kJ/mol (30%) off, and orders only 16 of 21 clear pairs rightly, so it doesn't predict selectivities. Its 22 activation energies are 30 kJ/mol (51%) too low on average. No molecule tested an oxidation, fluoride's attack on Si, or any bond of Si or Ge but Si–O, and nothing tested HfO₂, ZrO₂, a low-k film or any III–V compound but AlN. In our own tests, three new searches in place of the one, with an earlier and less thorough way of following them up, moved 102 barriers by 4 kJ/mol (6%) on average, 13 of them by over 10, and by at most 26. Converging and vibrating the structures again in a triple-zeta basis on every atom moved 21 smaller cases' barriers by 1.2 kJ/mol (1.4%) on average, and by at most 4. The forces leave out the grid's response. Adding it, on a finer grid, moved 34 structures' free energies by 0.3 kJ/mol on average (0.4% of a typical barrier), and by at most 3.", "separate_reactants": {"about": "The zero of every level is the cluster alone at 1 mol/L, and the etchant together with its waters at 1 mol/L, each in the continuum.", "cluster": {"centre": "Ge2", "centre's_charge": 0.75, "centre's_neighbours": [{"atoms": "Ge2–Te3", "group": "Te(Ge), which leaves", "length_ang": 2.576, "bond_order": 1.01, "charge": -0.18}, {"atoms": "Ge2–O1", "group": "OH", "length_ang": 1.825, "bond_order": 0.73, "charge": -0.89, "hydrogen_bonds_accepted": 0, "angle_from_the_leaving_atom": 111}, {"atoms": "Ge2–H6", "group": "H", "length_ang": 1.534, "bond_order": 0.93, "charge": -0.09, "angle_from_the_leaving_atom": 112}, {"atoms": "Ge2–H7", "group": "H", "length_ang": 1.539, "bond_order": 0.92, "charge": -0.09, "angle_from_the_leaving_atom": 108}], "highest_filled_eV": -8.332, "lowest_empty_eV": 0.651}, "etchant_with_its_waters": {"molecules": "HF + 3 H₂O", "highest_filled_eV": -11.694}}, "mechanism": "associative: the centre takes a new group, and the bond breaks afterwards", "lowest_path_found": [{"point": "the reactants' complex", "molecules": "Ge₂TeH₆O + HF + 3 H₂O", "free_energy_at_25_C_kJ_per_mol": {"ωB97M-V": 20.0, "PBE0-D3(BJ)": 13.8, "r²SCAN-D4": 16.3, "LC-ωPBE-D3(BJ)": 18.3, "ωB97M-V in C-PCM": 24.2}, "energy_without_thermal_terms_by_ωB97M-V_kJ_per_mol": -35.5, "centre": "Ge2", "centre's_charge": 0.74, "centre's_neighbours": [{"atoms": "Ge2–Te3", "group": "Te(Ge), which leaves", "length_ang": 2.573, "bond_order": 1.02, "charge": -0.14}, {"atoms": "Ge2–O1", "group": "OH", "length_ang": 1.843, "bond_order": 0.68, "charge": -0.8, "hydrogen_bonds_accepted": 1, "angle_from_the_leaving_atom": 111}, {"atoms": "Ge2–H10", "group": "H", "length_ang": 1.535, "bond_order": 0.93, "charge": -0.08, "angle_from_the_leaving_atom": 112}, {"atoms": "Ge2–H11", "group": "H", "length_ang": 1.532, "bond_order": 0.94, "charge": -0.07, "angle_from_the_leaving_atom": 110}]}, {"point": "saddle 1", "what": "Between the two ends of its descents, Ge2–F5 forms, H15 moves from F5 to O6 and H19 moves from O6 to O7.", "unstable_mode_per_cm": "269i", "that_mode_mostly_changes": ["O7–H19", "O6–H19"], "free_energy_at_25_C_kJ_per_mol": {"ωB97M-V": 58.4, "PBE0-D3(BJ)": 53.1, "r²SCAN-D4": 47.1, "LC-ωPBE-D3(BJ)": 58.6, "ωB97M-V in C-PCM": 60.5}, "energy_without_thermal_terms_by_ωB97M-V_kJ_per_mol": 6.6, "centre": "Ge2", "centre's_charge": 0.88, "centre's_neighbours": [{"atoms": "Ge2–Te3", "group": "Te(Ge), which leaves", "length_ang": 2.734, "bond_order": 0.77, "charge": -0.38}, {"atoms": "Ge2–O1", "group": "OH", "length_ang": 1.843, "bond_order": 0.69, "charge": -0.83, "hydrogen_bonds_accepted": 1, "angle_from_the_leaving_atom": 96}, {"atoms": "Ge2–F5", "group": "F", "length_ang": 2.116, "bond_order": 0.26, "charge": -0.64, "hydrogen_bonds_accepted": 1, "angle_from_the_leaving_atom": 178}, {"atoms": "Ge2–H10", "group": "H", "length_ang": 1.53, "bond_order": 0.9, "charge": -0.1, "angle_from_the_leaving_atom": 98}, {"atoms": "Ge2–H11", "group": "H", "length_ang": 1.531, "bond_order": 0.91, "charge": -0.09, "angle_from_the_leaving_atom": 96}], "other_changing_bonds": [{"atoms": "F5–H15", "length_ang": 1.387, "bond_order": 0.22}, {"atoms": "O6–H15", "length_ang": 1.05, "bond_order": 0.61}, {"atoms": "O6–H19", "length_ang": 1.131, "bond_order": 0.5}, {"atoms": "O7–H19", "length_ang": 1.304, "bond_order": 0.34}]}, {"point": "intermediate 1", "what": "an adduct", "molecules": "Ge₂TeH₆OF⁻ + H₃O⁺ + 2 H₂O", "free_energy_at_25_C_kJ_per_mol": {"ωB97M-V": 53.3, "PBE0-D3(BJ)": 49.5, "r²SCAN-D4": 44.7, "LC-ωPBE-D3(BJ)": 55.5, "ωB97M-V in C-PCM": 56.5}, "energy_without_thermal_terms_by_ωB97M-V_kJ_per_mol": -4.2, "centre": "Ge2", "centre's_charge": 0.95, "centre's_neighbours": [{"atoms": "Ge2–Te3", "group": "Te(Ge), which leaves", "length_ang": 2.83, "bond_order": 0.65, "charge": -0.47}, {"atoms": "Ge2–O1", "group": "OH", "length_ang": 1.854, "bond_order": 0.66, "charge": -0.81, "hydrogen_bonds_accepted": 1, "angle_from_the_leaving_atom": 91}, {"atoms": "Ge2–F5", "group": "F", "length_ang": 1.967, "bond_order": 0.37, "charge": -0.65, "hydrogen_bonds_accepted": 1, "angle_from_the_leaving_atom": 176}, {"atoms": "Ge2–H10", "group": "H", "length_ang": 1.531, "bond_order": 0.9, "charge": -0.11, "angle_from_the_leaving_atom": 93}, {"atoms": "Ge2–H11", "group": "H", "length_ang": 1.531, "bond_order": 0.91, "charge": -0.1, "angle_from_the_leaving_atom": 91}], "imaginary_modes_counted_as_real_per_cm": ["70i"]}, {"point": "saddle 2", "what": "Between the two ends of its descents, Ge2–Te3 breaks.", "unstable_mode_per_cm": "37i", "that_mode_mostly_changes": ["Ge2–Te3"], "free_energy_at_25_C_kJ_per_mol": {"ωB97M-V": 63.6, "PBE0-D3(BJ)": 66.0, "r²SCAN-D4": 61.8, "LC-ωPBE-D3(BJ)": 66.8, "ωB97M-V in C-PCM": 75.0}, "energy_without_thermal_terms_by_ωB97M-V_kJ_per_mol": 0.5, "centre": "Ge2", "centre's_charge": 1.23, "centre's_neighbours": [{"atoms": "Ge2–Te3", "group": "Te(Ge), which leaves", "length_ang": 3.895, "bond_order": 0.07, "charge": -0.78}, {"atoms": "Ge2–O1", "group": "OH", "length_ang": 1.818, "bond_order": 0.71, "charge": -0.82, "hydrogen_bonds_accepted": 1, "angle_from_the_leaving_atom": 66}, {"atoms": "Ge2–F5", "group": "F", "length_ang": 1.804, "bond_order": 0.59, "charge": -0.58, "hydrogen_bonds_accepted": 1, "angle_from_the_leaving_atom": 159}, {"atoms": "Ge2–H10", "group": "H", "length_ang": 1.523, "bond_order": 0.91, "charge": -0.09, "angle_from_the_leaving_atom": 75}, {"atoms": "Ge2–H11", "group": "H", "length_ang": 1.524, "bond_order": 0.92, "charge": -0.07, "angle_from_the_leaving_atom": 91}]}, {"point": "the products' complex", "molecules": "GeH₃OF + GeTeH₃⁻ + H₃O⁺ + 2 H₂O", "free_energy_at_25_C_kJ_per_mol": {"ωB97M-V": 52.2, "PBE0-D3(BJ)": 52.7, "r²SCAN-D4": 48.2, "LC-ωPBE-D3(BJ)": 54.1, "ωB97M-V in C-PCM": 62.1}, "energy_without_thermal_terms_by_ωB97M-V_kJ_per_mol": -10.1, "centre": "Ge2", "centre's_charge": 1.25, "centre's_neighbours": [{"atoms": "Ge2–Te3", "group": "Te(Ge), which leaves", "length_ang": 4.49, "bond_order": 0, "charge": -0.78}, {"atoms": "Ge2–O1", "group": "OH", "length_ang": 1.798, "bond_order": 0.77, "charge": -0.81, "hydrogen_bonds_accepted": 1}, {"atoms": "Ge2–F5", "group": "F", "length_ang": 1.807, "bond_order": 0.57, "charge": -0.58, "hydrogen_bonds_accepted": 1}, {"atoms": "Ge2–H10", "group": "H", "length_ang": 1.523, "bond_order": 0.92, "charge": -0.08}, {"atoms": "Ge2–H11", "group": "H", "length_ang": 1.522, "bond_order": 0.93, "charge": -0.07}]}], "barrier": {"at_25_C_kJ_per_mol": {"ωB97M-V": 63.6, "PBE0-D3(BJ)": 66.0, "r²SCAN-D4": 61.8, "LC-ωPBE-D3(BJ)": 66.8, "ωB97M-V in C-PCM": 75.0}, "range_over_the_methods_kJ_per_mol": 13.2, "that_range_as_percent_of_ωB97M-V's_barrier": 21, "by_ωB97M-V_it_runs": "from the separate reactants to saddle 2", "its_parts_by_ωB97M-V_kJ_per_mol": {"energy_in_a_vacuum": 23.2, "the_continuum": -22.7, "zero_point_energy": 10.5, "thermal_enthalpy": -1.5, "minus_T_times_entropy": 54.1}, "the_same_rise_by_the_structures'_B3LYP-D4_kJ_per_mol": 76.2}, "rates": [{"celsius": 25, "barrier_by_ωB97M-V_kJ_per_mol": 63.6, "log10_of_the_rate_per_second_with_1_mol_per_L_of_etchant": {"ωB97M-V": 1.7, "PBE0-D3(BJ)": 1.2, "r²SCAN-D4": 2.0, "LC-ωPBE-D3(BJ)": 1.1, "ωB97M-V in C-PCM": -0.3}, "log10_of_the_dilute_rate_constant_from_the_separate_reactants_by_ωB97M-V_L_per_mol_s": 1.7}, {"celsius": 80, "barrier_by_ωB97M-V_kJ_per_mol": 74.2, "log10_of_the_rate_per_second_with_1_mol_per_L_of_etchant": {"ωB97M-V": 1.9, "PBE0-D3(BJ)": 1.5, "r²SCAN-D4": 2.2, "LC-ωPBE-D3(BJ)": 1.4, "ωB97M-V in C-PCM": 0.2}}], "another_path": {"mechanism": "associative: the centre takes a new group, and the bond breaks afterwards", "points": ["the reactants' complex", "saddle 1", "intermediate 1", {"point": "saddle 3", "what": "Between the two ends of its descents, H9 moves from O6 to O1 and H16 moves from O8 to O6.", "unstable_mode_per_cm": "369i", "that_mode_mostly_changes": ["O6–H16", "O8–H16"], "free_energy_at_25_C_kJ_per_mol": {"ωB97M-V": 67.8, "PBE0-D3(BJ)": 65.7, "r²SCAN-D4": 56.8, "LC-ωPBE-D3(BJ)": 65.3, "ωB97M-V in C-PCM": 75.6}, "energy_without_thermal_terms_by_ωB97M-V_kJ_per_mol": 9.7, "centre": "Ge2", "centre's_charge": 0.78, "centre's_neighbours": [{"atoms": "Ge2–Te3", "group": "Te(Ge), which leaves", "length_ang": 2.614, "bond_order": 0.94, "charge": -0.21}, {"atoms": "Ge2–O1", "group": "OH", "length_ang": 1.942, "bond_order": 0.54, "charge": -0.86, "hydrogen_bonds_accepted": 1, "angle_from_the_leaving_atom": 99}, {"atoms": "Ge2–F5", "group": "F", "length_ang": 2.105, "bond_order": 0.28, "charge": -0.69, "hydrogen_bonds_accepted": 1, "angle_from_the_leaving_atom": 81}, {"atoms": "Ge2–H10", "group": "H", "length_ang": 1.532, "bond_order": 0.91, "charge": -0.12, "angle_from_the_leaving_atom": 121}, {"atoms": "Ge2–H11", "group": "H", "length_ang": 1.536, "bond_order": 0.91, "charge": -0.11, "angle_from_the_leaving_atom": 115}], "other_changing_bonds": [{"atoms": "O1–H9", "length_ang": 1.557, "bond_order": 0.18}, {"atoms": "O6–H9", "length_ang": 1.026, "bond_order": 0.66}, {"atoms": "O6–H16", "length_ang": 1.29, "bond_order": 0.35}, {"atoms": "O8–H16", "length_ang": 1.144, "bond_order": 0.48}]}, {"point": "intermediate 2", "what": "an adduct", "molecules": "Ge₂TeH₇OF + 3 H₂O", "free_energy_at_25_C_kJ_per_mol": {"ωB97M-V": 13.6, "PBE0-D3(BJ)": 21.5, "r²SCAN-D4": 18.7, "LC-ωPBE-D3(BJ)": 18.7, "ωB97M-V in C-PCM": 15.9}, "energy_without_thermal_terms_by_ωB97M-V_kJ_per_mol": -44.7, "centre": "Ge2", "centre's_charge": 0.77, "centre's_neighbours": [{"atoms": "Ge2–Te3", "group": "Te(Ge), which leaves", "length_ang": 2.587, "bond_order": 0.99, "charge": -0.14}, {"atoms": "Ge2–O1", "group": "OH₂", "length_ang": 2.402, "bond_order": 0.21, "charge": -0.75, "hydrogen_bonds_accepted": 0, "angle_from_the_leaving_atom": 85}, {"atoms": "Ge2–F5", "group": "F", "length_ang": 1.883, "bond_order": 0.47, "charge": -0.61, "hydrogen_bonds_accepted": 1, "angle_from_the_leaving_atom": 99}, {"atoms": "Ge2–H10", "group": "H", "length_ang": 1.527, "bond_order": 0.92, "charge": -0.09, "angle_from_the_leaving_atom": 119}, {"atoms": "Ge2–H11", "group": "H", "length_ang": 1.531, "bond_order": 0.92, "charge": -0.08, "angle_from_the_leaving_atom": 116}]}, {"point": "saddle 4", "what": "Between the two ends of its descents, Ge2–Te3 breaks and H9 moves from O1 to O8.", "unstable_mode_per_cm": "522i", "that_mode_mostly_changes": ["O8–H9", "O1–H9"], "free_energy_at_25_C_kJ_per_mol": {"ωB97M-V": 60.4, "PBE0-D3(BJ)": 59.2, "r²SCAN-D4": 56.3, "LC-ωPBE-D3(BJ)": 61.0, "ωB97M-V in C-PCM": 68.4}, "energy_without_thermal_terms_by_ωB97M-V_kJ_per_mol": 4.3, "centre": "Ge2", "centre's_charge": 1.18, "centre's_neighbours": [{"atoms": "Ge2–Te3", "group": "Te(Ge), which leaves", "length_ang": 3.466, "bond_order": 0.2, "charge": -0.73}, {"atoms": "Ge2–O1", "group": "OH₂", "length_ang": 1.839, "bond_order": 0.66, "charge": -0.74, "hydrogen_bonds_accepted": 0, "angle_from_the_leaving_atom": 88}, {"atoms": "Ge2–F5", "group": "F", "length_ang": 1.817, "bond_order": 0.55, "charge": -0.62, "hydrogen_bonds_accepted": 0, "angle_from_the_leaving_atom": 176}, {"atoms": "Ge2–H10", "group": "H", "length_ang": 1.517, "bond_order": 0.92, "charge": -0.08, "angle_from_the_leaving_atom": 75}, {"atoms": "Ge2–H11", "group": "H", "length_ang": 1.516, "bond_order": 0.93, "charge": -0.07, "angle_from_the_leaving_atom": 78}], "other_changing_bonds": [{"atoms": "O1–H9", "length_ang": 1.178, "bond_order": 0.45}, {"atoms": "O8–H9", "length_ang": 1.241, "bond_order": 0.39}]}, "the products' complex"], "barrier_at_25_C_kJ_per_mol": {"ωB97M-V": 67.8, "PBE0-D3(BJ)": 65.7, "r²SCAN-D4": 56.8, "LC-ωPBE-D3(BJ)": 65.3, "ωB97M-V in C-PCM": 75.6}}, "net_reaction": {"about": "That bond's reaction with the neutral reagent, between separate molecules in the continuum with no explicit water, each at 1 mol/L but for water, which is pure. Against eight measured equilibria, ωB97M-V's net reactions are 28 kJ/mol (109%) too favourable for the four in which HF replaces a borate's OH, and 6 (47%) off on average for the rest. Against the NBS tables (Wagman et al., J. Phys. Chem. Ref. Data 11, Suppl. 2, 1982), ωB97M-V in SMD hydrates a lone HF 14 kJ/mol (43%) too weakly, and a water 4 kJ/mol (16%) too strongly, which by itself makes the side with HF too high.", "smiles": "F + [OH][GeH2][Te][GeH3] >> [GeH3][TeH] + [OH][GeH2][F]", "free_energy_at_25_C_kJ_per_mol": {"ωB97M-V": -14.3, "PBE0-D3(BJ)": 0.0, "r²SCAN-D4": -12.0, "LC-ωPBE-D3(BJ)": -10.7, "CCSD(T)": -4.3, "ωB97M-V in C-PCM": -11.1}, "energy_without_thermal_terms_by_ωB97M-V_kJ_per_mol": 1.2}, "other_saddles_or_held_points": {"about": "These are the structures' own B3LYP-D4 energies, with no thermal terms, above the reactants' complex. None is on the paths above.", "list": [{"between": ["the reactants' complex", "intermediate 2"], "is_a_saddle": true, "energy_kJ_per_mol": 49.8, "changing_bonds_ang": ["Ge–F 2.27", "F–H 1.87"]}, {"between": ["the reactants' complex", "the products' complex"], "is_a_saddle": false, "energy_kJ_per_mol": 72.9, "changing_bonds_ang": ["Ge–Te 4.18"]}]}, "starts_in_the_search": 9971, "series": ["GeH₂(OH) bound to a chalcogen, in which what changes is the group that leaves", "GeH₂(OH)–TeGeH₃ with each etchant"], "structures_ang": {"the separate cluster": ["O -0.177 -1.857 -1.475", "Ge 0.936 -0.418 -1.333", "Te 1.473 0.083 1.137", "Ge -0.880 1.077 1.620", "H 0.217 -2.649 -1.076", "H 0.113 0.700 -1.985", "H 2.254 -0.745 -2.057", "H -1.179 2.175 0.584", "H -1.946 -0.029 1.546", "H -0.809 1.664 3.039"], "the reactants' complex": ["O 1.052 -1.720 0.346", "Ge 0.580 -2.010 -1.412", "Te -1.567 -0.734 -2.031", "Ge -0.358 1.555 -2.320", "F -0.448 -2.297 2.114", "O -2.130 -0.172 1.565", "O -0.371 1.912 1.869", "O 1.842 0.777 0.769", "H 1.374 -0.783 0.509", "H 1.783 -1.520 -2.230", "H 0.315 -3.518 -1.454", "H 1.124 1.276 -2.617", "H -0.515 2.386 -1.036", "H -1.037 2.265 -3.503", "H 0.209 -2.061 1.337", "H -1.607 -0.950 1.855", "H -2.158 -0.270 0.593", "H -1.042 1.189 1.768", "H -0.669 2.611 1.267", "H 1.066 1.231 1.192", "H 2.559 0.835 1.419"], "saddle 1": ["O 1.150 -0.546 1.353", "Ge 1.832 -1.131 -0.257", "Te 0.576 -3.559 -0.216", "Ge -1.738 -2.538 -0.700", "F 2.842 0.729 -0.223", "O 1.491 2.744 -0.053", "O -0.310 1.680 1.180", "O -2.426 1.365 -0.476", "H 0.134 0.791 1.290", "H 1.120 -0.549 -1.480", "H 3.254 -1.695 -0.227", "H -2.397 -1.998 0.587", "H -1.572 -1.369 -1.697", "H -2.655 -3.611 -1.321", "H 2.129 1.915 -0.144", "H 0.677 -1.282 1.776", "H 1.942 3.408 0.495", "H -1.095 1.536 0.588", "H 0.612 2.330 0.526", "H -2.310 0.559 -1.005", "H -3.257 1.224 0.005"], "intermediate 1": ["O 1.041 -0.584 1.317", "Ge 1.858 -1.077 -0.274", "Te 0.586 -3.603 -0.205", "Ge -1.724 -2.612 -0.732", "F 2.735 0.683 -0.195", "O 1.430 2.922 0.072", "O -0.344 1.546 1.281", "O -2.396 1.233 -0.280", "H 0.173 0.648 1.315", "H 1.124 -0.641 -1.544", "H 3.240 -1.728 -0.172", "H -2.467 -2.173 0.549", "H -1.544 -1.366 -1.634", "H -2.600 -3.639 -1.480", "H 2.020 2.131 -0.061", "H 0.533 -1.341 1.655", "H 1.925 3.527 0.646", "H -1.143 1.425 0.662", "H 0.311 2.198 0.823", "H -2.504 1.985 -0.885", "H -2.254 0.465 -0.859"], "saddle 2": ["O -1.130 0.536 -1.511", "Ge -0.324 1.767 -0.444", "Te 2.144 -0.639 -2.257", "Ge 3.481 0.468 -0.373", "F -1.818 2.342 0.388", "O -1.943 -1.369 0.044", "O 0.405 -2.302 0.425", "O -2.676 0.165 1.979", "H -0.410 0.092 -2.016", "H 0.490 1.129 0.673", "H 0.186 2.956 -1.249", "H 5.005 0.318 -0.601", "H 3.154 -0.159 1.004", "H 3.181 1.984 -0.263", "H -2.527 1.038 1.564", "H -1.715 -0.653 -0.646", "H -2.257 -0.839 0.864", "H 0.922 -1.904 -0.319", "H 0.488 -3.261 0.303", "H -3.625 0.133 2.180", "H -1.031 -1.803 0.257"], "the products' complex": ["O 0.932 -0.030 1.625", "Ge 2.518 -0.303 0.824", "Te -1.263 -2.703 1.148", "Ge -0.566 -2.265 -1.276", "F 2.250 0.244 -0.878", "O 0.346 2.131 -1.562", "O -0.686 1.795 0.764", "O -2.847 0.441 0.580", "H -0.024 1.122 1.152", "H 2.829 -1.789 0.711", "H 3.502 0.711 1.390", "H -0.749 -0.778 -1.656", "H 0.921 -2.621 -1.519", "H -1.403 -3.101 -2.276", "H 1.100 1.514 -1.464", "H 0.337 -0.829 1.569", "H 0.744 3.006 -1.696", "H -1.583 1.292 0.681", "H -0.336 1.994 -0.180", "H -2.540 -0.479 0.778", "H -3.483 0.650 1.283"], "saddle 3": ["O 2.029 -0.659 0.126", "Ge 1.340 0.958 -0.698", "Te -0.676 -0.054 -2.018", "Ge -0.184 -2.586 -1.798", "F 0.437 2.753 -1.328", "O 0.101 -1.184 1.755", "O -1.475 2.759 0.434", "O -1.390 0.718 2.005", "H 0.882 -1.047 1.105", "H 1.154 1.568 0.696", "H 2.567 1.323 -1.546", "H -0.999 -3.272 -2.910", "H -0.629 -3.134 -0.428", "H 1.318 -2.866 -1.997", "H 2.266 -1.352 -0.510", "H -0.663 -0.148 1.832", "H -0.417 -1.922 1.391", "H -2.318 2.746 -0.044", "H -0.770 2.806 -0.273", "H -1.362 1.491 1.327", "H -1.210 1.101 2.881"], "intermediate 2": ["O 1.995 -2.052 1.071", "Ge 1.575 -0.260 -0.473", "Te -0.492 -1.641 -1.186", "Ge -1.422 0.115 -2.860", "F 1.266 1.290 -1.497", "O 0.312 -1.158 2.997", "O -0.395 2.700 0.220", "O -1.442 0.504 1.619", "H 1.362 -1.850 1.811", "H 1.567 0.464 0.872", "H 2.911 -0.671 -1.097", "H -2.680 -0.551 -3.446", "H -0.398 0.395 -3.971", "H -1.798 1.409 -2.121", "H 1.759 -2.938 0.754", "H -0.302 -0.528 2.545", "H -0.266 -1.798 3.440", "H 0.170 2.296 -0.472", "H -1.128 3.105 -0.268", "H -1.539 -0.128 0.881", "H -1.054 1.299 1.182"], "saddle 4": ["O -0.188 -0.234 1.785", "Ge -0.652 1.497 2.199", "Te 1.449 2.534 -0.355", "Ge -0.221 1.538 -2.016", "F -1.820 1.077 3.526", "O -1.564 -1.499 -0.011", "O 0.850 -2.282 -1.173", "O 1.937 -0.701 0.736", "H 0.876 -0.457 1.331", "H -1.582 2.095 1.160", "H 0.486 2.147 2.961", "H -1.588 1.263 -1.339", "H 0.275 0.198 -2.610", "H -0.487 2.490 -3.208", "H -0.820 -0.693 1.130", "H -1.974 -0.847 -0.603", "H -0.789 -1.843 -0.513", "H 0.957 -1.933 -2.073", "H 1.097 -3.220 -1.229", "H 1.659 -1.311 -0.001", "H 2.100 0.178 0.302"]}, "run_times": ["search by a learned potential (OrbMol-v2) plus a model of solvation, 2 runs (11 to 21 atoms): 238 to 1,355 s each on 16 vCPUs (AMD EPYC).", "convergence of saddles, with the descents to their ends, by B3LYP-D4 in C-PCM water, in PySCF, 6 runs (21 atoms): 511 to 1,136 s each on 8 vCPUs (AMD EPYC, Intel Xeon).", "relaxation of the lowest candidates by B3LYP-D4 in C-PCM water, in PySCF, 6 runs (21 atoms): 38 to 446 s each on 8 vCPUs (AMD EPYC, Intel Xeon).", "vibrations by B3LYP-D4 in C-PCM water, in PySCF, 8 runs (21 atoms): 560 to 876 s each on 16 vCPUs (AMD EPYC, Intel Xeon).", "def2-TZVPD single points in PySCF, in four functionals in SMD water, and in ωB97M-V also in C-PCM and a vacuum, 15 runs (2 to 21 atoms): 11 to 843 s each on 4 vCPUs (AMD EPYC, Intel Xeon).", "search by a learned potential (OrbMol-v2) plus a model of solvation, 4 runs (2 to 10 atoms): 11 to 240 s each on 4 vCPUs (AMD EPYC, Intel Xeon).", "relaxation of the lowest candidates by B3LYP-D4 in C-PCM water, in PySCF, 5 runs (2 to 11 atoms): 12 to 165 s each on 4 vCPUs (AMD EPYC).", "vibrations by B3LYP-D4 in C-PCM water, in PySCF, 5 runs (2 to 11 atoms): 7 to 281 s each on 4 vCPUs (AMD EPYC, Intel Xeon)."]}